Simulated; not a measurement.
{"formula": "VMnNi4", "space_group": "C2/m", "property": "relaxed structure and formation energy", "method": {"name": "r²SCAN", "program": "dft", "known_error": "On magnetic metals in our tests, it missed measured formation enthalpies by 0.08 eV per atom and volumes by 2% on average. Its competing phases and elements may have used any of our builds. Put on one zero, their energies agreed within 0.13 meV per atom in nine of ten, but about one magnetic run in fifty ended in another state."}, "notes": ["A learned potential took the relaxation's first steps, and DFT finished it. No distortion of lower symmetry was looked for, except any that an order of spins or orbitals brings, so the crystal may be unstable against one.", "The hull is built from a list of measured and predicted phases of these elements, in the same method. Most of those were relaxed by a learned potential and then loosely by DFT, which in a few left the potential's cell as it was.", "In our tests the cohesive energies of 22 transition metals missed by 0.4 eV per atom on average, and a compound carries its elements' errors in proportion.", "The states at the Fermi level are averaged over about 0.1 eV.", "A label such as Ni1 counts that element's sites, in the structure's order.", "The formation energy is relative to bcc V, antiferromagnetic δ-Mn (lower in r²SCAN than its usual form) and ferromagnetic fcc Ni.", "Our list of phases has no other structure of this formula, so none was compared.", "r²SCAN can give a metal moments that are too large, or that the real one lacks, and can choose the wrong order."], "values": {"formation_energy_eV_per_atom": -0.158, "energy_above_hull_meV_per_atom": 88, "cohesive_energy_eV_per_atom": 4.58, "band_gap_eV": 0.0, "states_at_fermi_level_per_eV_per_atom": 0.81, "unenhanced_sommerfeld_coefficient_mJ_per_K2_per_mol_of_atoms": 1.92, "density_g_per_cm3": 8.39, "volume_Å3_per_atom": 11.24, "magnetic_order": "ferrimagnetic", "kind_of_order_is_decided_in_this_method": true, "net_moment_μB_per_formula_unit": 2.54, "dimensions_of_bonding": 3, "is_polar": false, "nearest_neighbours_Å": {"Ni–Ni": 2.49, "V–Mn": 2.5}, "neighbours": {"V": "2 Mn at 2.50 Å and 10 Ni (2 at 2.51, 4 at 2.52 and 4 at 2.53 Å) [cuboctahedron]", "Mn": "2 V at 2.50 Å and 10 Ni (2 at 2.51, 4 at 2.52 and 4 at 2.53 Å) [cuboctahedron]", "Ni1": "7 Ni (4 at 2.49, 2 at 2.50 and 1 at 2.57 Å), 3 V (1 at 2.51 and 2 at 2.53 Å) and 2 Mn at 2.52 Å [cuboctahedron]", "Ni2": "7 Ni (2 at 2.49, 4 at 2.50 and 1 at 2.56 Å), 3 Mn (1 at 2.51 and 2 at 2.53 Å) and 2 V at 2.52 Å [cuboctahedron]"}, "lowest_mixture_of_other_formulas": [{"formula": "VNi3", "space_group": "I4/mmm", "share_of_atoms": 0.667, "formation_energy_eV_per_atom": -0.223, "structure_is_from": "the Materials Project"}, {"formula": "MnNi", "space_group": "Pm-3m", "share_of_atoms": 0.333, "formation_energy_eV_per_atom": -0.292, "structure_is_from": "the Materials Project"}], "energy_above_that_mixture_meV_per_atom": 88}, "structure": {"cell": {"a": 4.353, "b": 7.582, "c": 4.343, "beta": 109.74}, "sites": [["V", "2a", 0, 0, 0], ["Mn", "2d", 0, 0.5, 0.5], ["Ni", "4g", 0, 0.3304, 0], ["Ni", "4h", 0, 0.1689, 0.5]], "relaxed_in": "r²SCAN", "before_relaxation": {"source": "a calculated one from the Alexandria database", "space_group": "C2/m", "cell": {"a": 4.371, "b": 7.588, "c": 4.351, "beta": 109.6}, "sites": [["V", "2a", 0, 0, 0], ["Mn", "2d", 0, 0.5, 0.5], ["Ni", "4g", 0, 0.333, 0], ["Ni", "4h", 0, 0.1683, 0.5]]}}, "run_times": {"relaxation_and_ground_state": ["The learned potential PET-OMat, first guess at the structure, which DFT may not use (6 atoms): 8 s on 4 vCPUs (Intel Xeon).", "r²SCAN single point (6 atoms, 135 k-points, spin-polarised): 32 s on 4 vCPUs (AMD EPYC).", "r²SCAN relaxation, 3 runs (spin-polarised): from 16 s (6 atoms, 576 k-points, 6 steps) to 82 s (12 atoms, 320 k-points, 6 steps) on 16 vCPUs (AMD EPYC), summing to 2.0 min.", "r²SCAN single point, 3 runs (6 atoms, 8×8×8 k-mesh, spin-polarised, light settings): 16 to 17 s each on 4 vCPUs (AMD EPYC), summing to 49 s.", "r²SCAN single point, 9 runs (spin-polarised): from 9 s (12 atoms, 256 k-points, light settings) to 33 s (12 atoms, 720 k-points) on 16 vCPUs, summing to 2.5 min.", "r²SCAN single point with band energies, 2 runs (6 atoms, 1,440 k-points, bands at 470 k-points, spin-polarised): 28 to 31 s each on 16 vCPUs (AMD EPYC).", "Together these used 95 vCPU-minutes."]}}